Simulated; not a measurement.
{"formula": "YbV2O6", "space_group": "C2/m", "property": "magnetic ground state among collinear orders", "method": {"name": "r²SCAN+U (U = 1 eV on V)", "program": "dft", "known_error": "On oxides and halides with a U in our tests, it told rightly whether a magnet has a net moment or is an antiferromagnet in 158 of 184, missed measured ordered moments by 0.3 μB on average, and gave an order to 10 of 11 that really have none."}, "notes": ["The moments are spins alone, and a site's is that within a sphere whose radius is about 0.4 of its atom's shortest bond.", "r²SCAN binds trivalent Yb too weakly, by about 0.6 eV for each Yb atom beyond its usual error, and divalent YbCl₂ by 0.4, in our tests against measurement. It also puts Yb's filled 4f levels too high, which narrows the gap of a compound of divalent Yb or closes it."], "caution": "Some of these results are doubtful; see the notes after them.", "structure": {"cell": {"a": 9.407, "b": 3.61, "c": 6.946, "beta": 115.1}, "sites": [["Yb", "2a", 0, 0, 0], ["V", "4i", 0.181, 0, 0.6264], ["O", "4i", 0.0259, 0, 0.6919], ["O", "4i", 0.2962, 0, 0.426], ["O", "4i", 0.3393, 0, 0.8762]], "relaxed_in": "r²SCAN+U (U = 1 eV on V)", "starting_structure": "a calculated one from the Alexandria database"}, "values": {"magnetic_order": "antiferromagnetic", "kind_of_order_is_decided_in_this_method": true, "net_moment_μB_per_formula_unit": 0.0, "site_moments_μB": {"Yb": [0.66, -0.66], "V": [0.29, -0.29]}, "list_of_orders": [{"order": "V opposed to Yb (spins opposed in none of the V–V pairs at 3.10 Å, none at 3.15 Å, none at 3.62 Å, none at 6.01 Å, none at 6.03 Å, none of the Yb–Yb pairs at 5.03 Å and all of the V–Yb pairs at 3.51 Å)", "energy_meV_per_magnetic_atom": 0}, {"order": "spins opposed in all of the V–V pairs at 3.10 Å, none at 3.15 Å, none at 3.62 Å, none at 6.01 Å, none at 6.03 Å, all of the Yb–Yb pairs at 5.03 Å and all of the V–Yb pairs at 3.51 Å", "energy_meV_per_magnetic_atom": 0.2}, {"order": "the ground state's order (spins opposed in none of the V–V pairs at 3.10 Å, all at 3.15 Å, none at 3.62 Å, all at 6.01 Å, none at 6.03 Å, all of the Yb–Yb pairs at 5.03 Å and all of the V–Yb pairs at 3.51 Å)", "energy_meV_per_magnetic_atom": 8.2}, {"order": "spins opposed in none of the V–V pairs at 3.10 Å, half at 3.15 Å, all at 3.62 Å, half at 6.01 Å, none at 6.03 Å, half of the Yb–Yb pairs at 5.03 Å and half of the V–Yb pairs at 3.51 Å", "energy_meV_per_magnetic_atom": 95}]}, "ground_state": {"method": "r²SCAN+U", "program": "dft", "energy_above_hull_meV_per_atom": 60}, "notes_on_the_results": {"notes": ["By their coarse meshes of k-points, the list's energies can be several meV off.", "Another structure of this formula, one built by analogy with a form of CaV₂O₆, in space group C2/m too but 18% larger in volume, lies 5 meV per atom below the crystal.", "One structure of this formula that might lie lower, YbV₂O₆ (structure by analogy, space group Pnma, with 36 atoms in its primitive cell), went uncalculated, so the energy above the hull may be too low.", "Spins are parallel out to 3.61 Å, and opposed in all of the Yb–Yb pairs at 5.04 Å and in all at 6.78 Å. The spins form alternating (100) layers, 4.3 Å apart. The pairs of V spins that O bridges at over 140° are V–O–V at 3.61 Å (149°), all parallel.", "This is the lowest state found from 15 collinear starts. The list's distances and energies, per Yb, are from rougher runs with fewer k-points, on the structure relaxed from parallel spins. With the two compared states relaxed and with the full k-points, this state lies 12.0 meV per Yb below the state that parallel spins led to. The order that is lowest in the list ends 12.0 meV per Yb above this one. Some spins of a parallel start turned over by themselves, so there is no relaxed parallel state to compare with. The list leaves out further states, from +13.4 up.", "The electrons with a U may settle in several states, and this is the lowest that a search found in this cell.", "Its bands and formation energy have no values with spin–orbit coupling, since the further runs for that didn't find the crystal's magnetic state again.", "The sizes of their spin moments in μB with the coupling, and in brackets without it, are: Yb 0.53 (0.64), V 0.29 (0.29).", "The crystal comes out as a metal with its U, which suits insulators: a U favours moments, and an order of charges or orbitals that would open a gap can be missed."]}}